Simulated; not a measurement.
{"formula": "CaSnN2", "space_group": "Pna2_1", "property": "effective masses", "method": {"name": "r²SCAN without spin–orbit coupling or phonons, as the bare bands' conductivity masses, averaged over each edge's carriers at 300 K", "program": "The DFT code and BoltzTraP2 26.3.1", "known_error": "In our tests against HSE06 with spin–orbit coupling, r²SCAN's mean masses were 8% off for the electrons of 12 semiconductors and 13% off for the holes of nine, which were mostly too light."}, "notes": ["A carrier's mass is the harmonic mean over directions.", "The distance to the next band is the least at one k-point, among the states within 0.1 eV of the edge.", "The remaining notes are on the crystal's structure and ground state.", "The gap in r²SCAN is typically 20 to 30% too narrow, by our tests."], "structure": {"cell": {"a": 6.11, "b": 7.708, "c": 5.603}, "sites": [["Ca", "4a", 0.0824, 0.1229, 0], ["Sn", "4a", 0.0695, 0.6271, 0.0167], ["N", "4a", 0.0487, 0.6031, 0.3849], ["N", "4a", 0.0997, 0.1471, 0.4303]], "relaxed_in": "r²SCAN", "starting_structure": "a calculated one from the Materials Project"}, "values": {"electron_mass_mₑ": 0.3, "electron_masses_by_direction_mₑ": {"along a": 0.28, "along c": 0.28, "along b": 0.34}, "electron_density_of_states_mass_mₑ": 0.29, "effective_density_of_conduction_states_at_300_K_per_cm3": 3.9e+18, "conduction_bottom_at": "Γ", "distance_to_the_next_conduction_band_eV": 2.28, "hole_mass_mₑ": 1.8, "hole_masses_by_direction_mₑ": {"along c": 0.72, "along b": 5.0, "along a": 9.2}, "hole_density_of_states_mass_mₑ": 3.0, "effective_density_of_valence_states_at_300_K_per_cm3": 1.3e+20, "valence_top_at": "Γ", "distance_to_the_next_valence_band_eV": 0.07}, "ground_state": {"method": "r²SCAN", "program": "dft", "energy_above_hull_meV_per_atom": 25, "magnetic_order": "none"}, "notes_on_the_results": {"notes": ["The remaining notes are on the crystal's structure and ground state.", "The crystal lies 25 meV per atom above another structure of this formula, one from Alexandria in space group R-3m."]}, "run_times": {"this_property": ["r²SCAN single point with band energies (16 atoms, 36 k-points, bands at 45 k-points): 28 s on 4 vCPUs (AMD EPYC).", "r²SCAN single point with band energies, 5 runs (16 atoms, 36 k-points): from 11 s (bands at 81 k-points) to 27 s (bands at 320 k-points) on 16 vCPUs (AMD EPYC), summing to 1.7 min.", "BoltzTraP2, band interpolation and Boltzmann transport (16 atoms, 7 bands, 469 irreducible k-points): 21 s on 4 vCPUs (AMD EPYC).", "Together these used 31 vCPU-minutes."]}}